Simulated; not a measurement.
{"formula": "NbCo", "space_group": "R-3m", "property": "plasma frequency and Fermi velocity", "method": {"name": "r²SCAN", "program": "The DFT code and BoltzTraP2 26.3.1", "known_error": "In our tests on 28 metals, its plasma frequencies missed the measured ones by 13% in the median and were mostly too high, most of all in the magnets Fe and FeSn, at 1.7 and 2.6 times the measured."}, "notes": ["BoltzTraP2 interpolated the bands from 3807 irreducible k-points. The sums over the Fermi surface are at 300 K, without spin–orbit coupling, averaged over magnetic domains. The plasma frequency is Drude's, unscreened. All electrons are taken to have one mean free path λ, which isn't calculated. Correlations that make electrons heavier are left out.", "These are the figures of the magnetic order that is given, and can change much with that order.", "The remaining notes are on the crystal's structure and ground state.", "r²SCAN puts the magnetic metals Cr, Fe and Co too low in energy beside many of their compounds, so one that has been made can seem unstable, most of all where that element is among its competing phases.", "r²SCAN can give a metal moments that are too large, or that the real one lacks, and can choose the wrong order."], "caution": "The crystal's structure or ground state is in some doubt; see the notes after the results.", "values": {"plasma_frequency_eV": 2.08, "rms_fermi_velocity_1e5_m_per_s": 1.62, "resistivity_times_mean_free_path_1e-16_ohm_m2": 20.4, "lowest_plasma_frequency_eV": 1.53, "highest_plasma_frequency_eV": 2.3, "resistivity_times_mean_free_path_along_best_axis_1e-16_ohm_m2": 17.1, "resistivity_times_mean_free_path_along_worst_axis_1e-16_ohm_m2": 33.5, "spin_polarisation_of_current_percent": 2}, "structure": {"cell": {"a": 4.932, "c": 52.251}, "sites": [["Nb", "3a", 0, 0, 0], ["Nb", "6c", 0, 0, 0.0838], ["Nb", "6c", 0, 0, 0.1729], ["Nb", "6c", 0, 0, 0.2246], ["Nb", "6c", 0, 0, 0.2739], ["Nb", "6c", 0, 0, 0.3263], ["Nb", "6c", 0, 0, 0.4179], ["Co", "3b", 0, 0, 0.5], ["Co", "18h", 0.1626, 0.8374, 0.6272], ["Co", "18h", 0.1668, 0.8332, 0.1294]], "relaxed_in": "r²SCAN", "starting_structure": "a guess, made by putting other elements into another crystal's structure, and relaxing or resizing it with learned potentials"}, "ground_state": {"method": "r²SCAN", "program": "dft", "energy_above_hull_meV_per_atom": 53, "magnetic_order": "ferrimagnetic", "kind_of_order_is_decided_in_this_method": false}, "notes_on_the_results": {"notes": ["The plasma frequency is 2.30 eV in the ab plane and 1.53 along c, with a root mean square of 2.08.", "The resistivity times λ is 17.1 × 10⁻¹⁶ Ω m² in the ab plane and 33.5 along c, with a harmonic mean of 20.4.", "The mean plasma frequency is 1.48 eV for the majority spin and 1.45 eV for the minority spin, which add in squares. In these sums the two spins have 0.41 and 0.47 states per eV and atom, with root-mean-square velocities of 1.69 and 1.56 × 10⁵ m/s. With one relaxation time, the current's spin polarisation is 2%, in favour of the majority spin.", "The remaining notes are on the crystal's structure and ground state.", "The crystal lies 53 meV per atom above another structure of this formula, one built by analogy with a form of NbRh, in space group Pm-3m.", "The magnetic order is undecided, since the lowest states are too close to rank with confidence.", "In its magnetic order, a distortion strains the crystal by up to 2.2% and shifts atoms by up to 0.09 Å, which is averaged out in the structure that is given."]}, "run_times": {"this_property": ["r²SCAN single point with band energies, 35 runs (26 atoms, 240 k-points, spin-polarised): from 92 s to 7.2 min (both of those: bands at 224 k-points) on 16 vCPUs, summing to 2.5 h.", "BoltzTraP2, band interpolation and Boltzmann transport, 4 runs (26 atoms, 33 bands): from 7 s (60 irreducible k-points) to 15 s (1,337 irreducible k-points) on 4 vCPUs (AMD EPYC), summing to 38 s.", "BoltzTraP2, band interpolation and Boltzmann transport (26 atoms, 33 bands, 3,807 irreducible k-points): 54 s on 32 vCPUs (AMD EPYC).", "Together these used 41 vCPU-hours."]}}